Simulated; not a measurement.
{"formula": "Hg(NO3)I", "space_group": "Pnma", "property": "spin–orbit splittings at the band edges", "method": {"name": "r²SCAN with spin–orbit coupling", "program": "dft", "known_error": "In our tests on 11 semiconductors with no atom heavier than tellurium, r²SCAN's split-off energies were typically 5% under the measured ones (in Carrier and Wei, arXiv:cond-mat/0403409), while its gaps are usually too narrow, and its spin splittings have had only one test against measurement (Sakano et al., arXiv:1205.3005)."}, "notes": ["The bands, and so the gap, were made self-consistent with spin–orbit coupling, with no atom moved.", "The crystal has an inversion, which with time reversal keeps every level twofold, so no band's spins are split.", "Coordinates of k are in the reciprocal axes of the conventional cell.", "The remaining notes are on the crystal's structure and ground state.", "The gap in r²SCAN+rVV10 is typically 20 to 30% too narrow, by our tests."], "values": {"r²SCAN_gap_without_the_coupling_eV": 2.75, "r²SCAN_gap_with_the_coupling_eV": 2.71, "valence_top_at": "near k = (0, 0.5, 0.33)", "conduction_bottom_at": "near k = (0.29, 0, 0)", "valence_spin_splitting_meV": 0, "valence_spin_splitting_coefficient_α_eV_Å": 0, "conduction_spin_splitting_meV": 0, "conduction_spin_splitting_coefficient_α_eV_Å": 0}, "structure": {"cell": {"a": 7.268, "b": 5.248, "c": 12.547}, "sites": [["Hg", "4c", 0.0949, 0.25, 0.2351], ["N", "4c", 0.071, 0.25, 0.845], ["I", "4c", 0.3727, 0.25, 0.0932], ["O", "4c", 0.4376, 0.25, 0.72], ["O", "8d", 0.1354, 0.0423, 0.8765]], "relaxed_in": "r²SCAN+rVV10", "starting_structure": "a calculated one from the Materials Project"}, "ground_state": {"method": "r²SCAN+rVV10", "program": "dft", "energy_above_hull_meV_per_atom": 0, "magnetic_order": "none"}, "notes_on_the_results": {"notes": ["Without the coupling, neither edge is a threefold level that lies clear of the other bands, so no split-off energy is given."]}, "run_times": {"this_property": ["r²SCAN single point (24 atoms, 24 k-points): 14 s on 4 vCPUs (AMD EPYC).", "r²SCAN single point (24 atoms, 105 k-points): 10 s on 16 vCPUs (AMD EPYC).", "r²SCAN single point with band energies, 2 runs (24 atoms, 24 k-points): 16 s (bands at 35 k-points) and 20 s (bands at 60 k-points) on 16 vCPUs (AMD EPYC).", "r²SCAN+SOC single point with band energies (24 atoms, 24 k-points, with a search for the band edges over many further k-points): 61 s on 16 vCPUs (AMD EPYC).", "Together these used 29 vCPU-minutes."]}}